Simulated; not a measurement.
{"molecule": "BMe2(NC4H8)", "what": "The cross section and rate for the ionisation of dimethyl(pyrrolidino)borane by electrons, with its polarisability, in the gas", "formula": "C6H14BN", "ligands": {"Me": "methyl", "NC4H8": "pyrrolidino"}, "about": "Each species is calculated as one molecule in vacuum, in its lowest form found. Molecules are chosen to fill series, and some have never been made.", "series": ["The ions of MMe2(NC4H8), in the gas", "The ions of BMe2X, in the gas"], "method": {"structure": "The lowest form found of the neutral, a singlet, from starts that the learned potential OrbMol-v2 proposed. It was relaxed in ωB97X-D3(BJ), in PySCF.", "cross_section": "The binary-encounter-Bethe (BEB) model of Kim and Rudd (Phys. Rev. A 50, 3954), a formula with no fitted constant, on the binding and kinetic energies of Hartree–Fock orbitals from PySCF 2.15.1. Those are in def2-TZVP. The level with the largest share (100%) of the orbital that ωB97X-D3(BJ)'s ion lacks is moved to ωB97M-V's vertical ionisation energy, as is any that lies above that, and the others keep Hartree–Fock's energies, which are often too deep. The rates depend strongly on those levels, so they're rougher than the peak. It's the total over all the ions that a collision gives, but leaves out excitation followed by autoionisation. Orbitals of like energies are listed together.", "on_G₀W₀'s_levels": "The same sum, on ωB97X-D3(BJ)'s orbitals in that basis, with their binding energies from PySCF's G₀W₀ (density-fitted, by analytic continuation), and with no level moved. Each estimates a band of the photoelectron spectrum, without spin–orbit coupling, though beyond about 20 eV a real band often breaks up into satellites. Levels that DFT puts deeper than 40 eV only keep DFT's energies, and are marked so. A level's make-up is Löwdin's, in the free atoms' orbitals.", "dipole_and_polarisability": "ωB97M-V without its VV10 term, in PySCF, with all electrons in x2c-TZVPPall and diffuse functions. The polarisability is the electronic part alone, from the dipole in small static fields."}, "checks_against_measurements": ["On 13 measured peak cross sections of main-group molecules (etchants, CO2 and halides of Si, Ga, Ge and Sn), BEB on Hartree–Fock's levels is off by a mean of 1.54 Å² (20.6%), and it misses the limits that were set beforehand (20% in values, 50% in their differences, and 85% of those with the right sign). Its mean signed error is -9.8%, and its largest is 3.71 Å². Its differences between related molecules are 38% off, and 10 of the 11 that are clearly not zero have the right sign. On those 13, BEB on G₀W₀'s levels is off by 22.7%, and misses the limits too. On 7 more (alcohols, oxides of nitrogen and C2H2), which are too few to judge, the two are off by 12.5% and 20.6%, or 16.1% and 19.5% with a rough value for SiMe4.", "The rates, and the cross sections away from the peak, aren't checked.", "On 240 measured photoelectron bands up to 20 eV, of 50 small closed-shell molecules with no metal (matched in order), G₀W₀ is off by a mean of 0.24 eV (1.6%) and at most 1.0 eV, which passes the limit of 3% that was set beforehand. On 58 measured first bands of closed shells, many with heavy atoms, G₀W₀ is off by a mean of 0.15 eV (1.3%) and at most 0.5 eV, which passes the limit of 3% that was set beforehand. Radicals' aren't checked.", "On 16 measured polarisabilities (of hydrides, halides, three metallocenes and OsO4), ωB97M-V is off by a mean of 0.31 Å³ (3.6%), which passes the limit of 6% that was set beforehand, as do its trends. It had no case like this one, so this counts as unchecked."], "vertical_ionisation_energy_eV": {"ωB97M-V": 8.65, "PBE0-D3(BJ)": 8.48, "r²SCAN-D4": 8.37, "B2GP-PLYP-D3(BJ)": 8.68, "CCSD(T)": 8.8}, "Hartree–Fock_orbitals_[binding_eV,kinetic_eV,electrons]": [[9.8, 39.8, 2, "moved to the ionisation energy"], [11.5, 34.7, 2], [12.7, 30.5, 2], [12.9, 35.8, 4], [13.1, 34.3, 2], [14.0, 25.8, 2], [14.1, 29.9, 2], [14.4, 26.7, 2], [14.9, 30.3, 4], [15.6, 30.6, 4], [15.8, 26.5, 2], [18.0, 24.7, 2], [19.0, 31.4, 2], [21.6, 34.8, 2], [22.0, 39.8, 2], [24.6, 33.9, 2], [25.6, 33.5, 2], [26.7, 37.3, 2], [28.2, 40.2, 2], [33.1, 44.3, 2], [205.8, 296.6, 2], [305.2, 435.9, 12], [422.7, 601.8, 2]], "BEB_cross_section_Å²": {"10 eV": 0.221, "12 eV": 0.592, "15 eV": 2.03, "20 eV": 6.29, "30 eV": 12.7, "50 eV": 18.3, "70 eV": 19.5, "100 eV": 19.1, "200 eV": 15.2, "500 eV": 8.88, "1000 eV": 5.38}, "its_peak": {"eV": 76, "Å²": 19.6}, "BEB_rate_coefficient_for_Maxwellian_electrons_m³_per_s": {"kT = 2 eV": {"value": 4e-16, "with_the_methods'_highest_and_lowest_ionisation_energies": [3.8e-16, 4.6e-16]}, "kT = 3 eV": {"value": 3.3e-15, "with_the_methods'_highest_and_lowest_ionisation_energies": [3.2e-15, 3.5e-15]}, "kT = 5 eV": {"value": 2.3e-14, "with_the_methods'_highest_and_lowest_ionisation_energies": [2.2e-14, 2.3e-14]}, "kT = 10 eV": {"value": 1.3e-13, "with_the_methods'_highest_and_lowest_ionisation_energies": [1.3e-13, 1.3e-13]}}, "on_G₀W₀'s_levels": {"G₀W₀_levels_[binding_eV,kinetic_eV,electrons,make-up]": [[9.0, 40.6, 2, "59% N 2p, 21% H 1s"], [10.7, 35.2, 2, "64% C 2p"], [11.9, 37.6, 2, "52% C 2p, 20% H 1s"], [12.1, 31.1, 2, "51% C 2p, 43% H 1s"], [12.3, 35.2, 4, "76% C 2p, 22% H 1s"], [13.2, 30.3, 2, "60% C 2p, 31% H 1s"], [13.3, 26.4, 2, "58% C 2p, 39% H 1s"], [13.6, 27.8, 2, "56% C 2p, 36% H 1s"], [14.0, 30.9, 4, "53% C 2p, 27% H 1s"], [14.4, 31.7, 4, "55% C 2p"], [14.8, 27.0, 2, "65% C 2p, 31% H 1s"], [16.7, 25.2, 2, "62% C 2p, 21% H 1s"], [17.3, 31.4, 2, "43% C 2p, 23% N 2p"], [19.5, 35.9, 2, "30% C 2s, 29% C 2p"], [19.6, 40.9, 2, "27% C 2s, 25% C 2p"], [21.6, 34.7, 2, "49% C 2s, 34% H 1s"], [22.4, 34.2, 2, "49% C 2s, 32% H 1s"], [23.4, 38.3, 2, "52% C 2s, 22% H 1s"], [24.4, 41.5, 2, "43% C 2s, 20% C 2p"], [28.3, 44.5, 2, "35% N 2s, 31% C 2s"], [185.4, 296.1, 2, "99% B 1s", "DFT's"], [279.3, 435.5, 12, "99% C 1s", "DFT's"], [391.8, 601.3, 2, "100% N 1s", "DFT's"]], "BEB_cross_section_Å²": {"10 eV": 0.145, "12 eV": 0.599, "15 eV": 2.77, "20 eV": 7.69, "30 eV": 14.9, "50 eV": 20.7, "70 eV": 21.8, "100 eV": 21.2, "200 eV": 16.6, "500 eV": 9.68, "1000 eV": 5.85}, "its_peak": {"eV": 72, "Å²": 21.8}, "BEB_rate_coefficient_for_Maxwellian_electrons_m³_per_s": {"kT = 2 eV": 4.6e-16, "kT = 3 eV": 3.9e-15, "kT = 5 eV": 2.7e-14, "kT = 10 eV": 1.5e-13}, "agreement": "Its first level, at 9.00 eV, is 4% above ωB97M-V's vertical ionisation energy. Its peak is 12% above that on Hartree–Fock's levels, and its rate at kT = 3 eV is 20% above theirs."}, "in_ωB97M-V": {"dipole_moment_D": 1.69, "mean_polarisability_Å³": 14.1}, "atoms_in_ωB97X-D3(BJ)_Å": "B 0.000 0.000 0.000; C -1.153 1.075 0.198; H -1.978 0.930 -0.519; H -1.582 1.097 1.212; H -0.749 2.086 0.003; C 0.188 -0.711 -1.408; H -0.494 -1.579 -1.470; H 1.204 -1.085 -1.606; H -0.098 -0.043 -2.237; C 2.079 -0.122 3.091; C 2.338 -1.504 2.487; C 1.935 -1.306 1.025; N 0.848 -0.316 1.071; C 0.778 0.299 2.405; H 2.000 -0.127 4.188; H 2.893 0.568 2.814; H 3.377 -1.848 2.600; H 1.681 -2.251 2.963; H 1.600 -2.239 0.549; H 2.787 -0.920 0.437; H -0.096 -0.083 2.964; H 0.673 1.391 2.331", "run_times": ["ωB97X-D3(BJ) relaxations of a neutral species, with its vibrations, and its single points in four functionals and with spin–orbit coupling, and its ions at that structure, its Hartree–Fock orbitals and its dipole in small fields, in PySCF (22 atoms): 632 s on 8 vCPUs (AMD EPYC).", "ωB97X-D3(BJ) single points of a neutral and its cation, with the neutral's Hartree–Fock orbitals and G0W0 levels, in PySCF (22 atoms): 91 s on 8 vCPUs (AMD EPYC)."]}